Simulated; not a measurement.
{"formula": "VWPt4", "space_group": "P4/mmm", "property": "electric field gradients and quadrupole couplings", "method": {"name": "r²SCAN", "program": "dft", "known_error": "These runs use the DFT code's usual PAW data, as the ground state did."}, "notes": ["The gradients are for atoms at rest. Vzz is the tensor's principal value of largest size. A coupling is the size of eQVzz/h, for the isotope's tabulated quadrupole moment Q (Stone, IAEA, INDC(NDS)-0833, 2021). A site's number counts its element's sites in the structure's order.", "Spin–orbit coupling is left out, which can move the gradients at and beside W and Pt. In our tests it moved some heavy elements' by next to nothing, and Bi's in Bi₂Se₃ by over half.", "The gradients are those of the magnetic state, whose order, uneven filling of the orbitals or slight distortion can give a site a gradient or an asymmetry that the structure's symmetry forbids. Where it makes a site's atoms differ, the largest is given. An NQR line leaves out the hyperfine field of that order, which would split it."], "caution": "Some of these results are doubtful; see the notes after them.", "values": {"sites": {"V": {"Vzz_1e21_V_per_m2": -1.0, "asymmetry": 0.0, "isotope": "51V", "quadrupole_coupling_size_MHz": 1.26, "highest_NQR_line_MHz": 0.271}, "W": {"Vzz_1e21_V_per_m2": null}, "Pt1": {"Vzz_1e21_V_per_m2": 3.17, "asymmetry": 0.0, "Vzz_axis": "along c"}, "Pt2": {"Vzz_1e21_V_per_m2": 13.6, "asymmetry": 0.0, "Vzz_axis": "along c"}}}, "structure": {"cell": {"a": 2.753, "c": 11.864}, "sites": [["V", "1a", 0, 0, 0], ["W", "1d", 0.5, 0.5, 0.5], ["Pt", "2g", 0, 0, 0.3379], ["Pt", "2h", 0.5, 0.5, 0.1554]], "relaxed_in": "r²SCAN", "starting_structure": "a calculated one from the Alexandria database"}, "ground_state": {"method": "r²SCAN", "program": "dft", "energy_above_hull_meV_per_atom": 33, "magnetic_order": "antiferromagnetic"}, "notes_on_the_results": {"notes": ["In 10²¹ V/m², Vzz comes out as +0.29 (asymmetry 0.00) at W. That isn't given as a value, since it changes much with the k-points.", "At Pt1, a coarser mesh of k-points changes the gradient by 6%.", "By Löwdin's projections in the DFT code, Pt1's d orbitals hold 8.89 electrons, and dxy + dx²−y² − (dxz + dyz)/2 − dz² is 0.00, with z along the axis of Vzz; Pt2's d orbitals hold 8.95 electrons, and dxy + dx²−y² − (dxz + dyz)/2 − dz² is −0.01, with z along the axis of Vzz. These counts move charge from anions to cations, so they compare only between sites with like neighbours, and to about 0.03 electron. A positive imbalance makes Vzz more positive, but uneven p orbitals, which aren't counted, often outweigh it.", "The gradient at Pt1 and Pt2 is what is left of large parts that cancel.", "At V, a coarser mesh of k-points may change the gradient by up to a quarter, or by 0.04 × 10²¹ V/m² where it is small.", "We haven't compared a gradient at Pt1 and Pt2 with measurement, so the known error doesn't cover it.", "The remaining notes are on the crystal's structure and ground state.", "Only some starts reach its moments, and DFT often gives such a metal moments that the real one lacks, so this one's may not be real."]}, "run_times": {"this_property": ["r²SCAN single point with electric field gradients (12 atoms, 1,024 k-points, spin-polarised): 2.4 min on 16 vCPUs (Intel Xeon).", "r²SCAN single point with electric field gradients on a coarser k-mesh as a check (12 atoms, 675 k-points, spin-polarised): 2.7 min on 4 vCPUs (Intel Xeon).", "r²SCAN single point (12 atoms, 784 k-points, spin-polarised): 25 s on 16 vCPUs (AMD EPYC).", "Together these used 56 vCPU-minutes."]}}